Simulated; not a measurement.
{"formula": "HfTaIr6", "space_group": "P4/mmm", "property": "relaxed structure and formation energy", "method": {"name": "r²SCAN", "program": "dft", "known_error": "On alloys and other crystals with few anions or none in our tests, it missed measured formation enthalpies by 0.05 eV per atom and volumes by 1.5% on average. Its competing phases and elements may have used one too. Put on one zero, their energies agreed within 0.13 meV per atom in nine of ten, but about one magnetic run in fifty ended in another state."}, "notes": ["A learned potential took the relaxation's first steps, and DFT finished it. No distortion of lower symmetry was looked for, except any that an order of spins or orbitals brings, so the crystal may be unstable against one.", "The values with spin–orbit coupling rest on a further run, with no atom moved. All the others leave it out.", "The hull is built from a list of measured and predicted phases of these elements, in the same method. Most of those were relaxed by a learned potential and then loosely by DFT, which in a few left the potential's cell as it was.", "In our tests the cohesive energies of 22 transition metals missed by 0.4 eV per atom on average, and a compound carries its elements' errors in proportion.", "The states at the Fermi level are averaged over about 0.1 eV.", "A label such as Ir1 counts that element's sites, in the structure's order.", "The formation energy is relative to hcp Hf, bcc Ta and fcc Ir.", "Our list of phases has no other structure of this formula, so none was compared."], "values": {"formation_energy_eV_per_atom": -0.815, "energy_above_hull_meV_per_atom": 0, "cohesive_energy_eV_per_atom": 7.95, "band_gap_eV": 0.0, "states_at_fermi_level_per_eV_per_atom": 0.44, "unenhanced_sommerfeld_coefficient_mJ_per_K2_per_mol_of_atoms": 1.04, "density_g_per_cm3": 20.86, "volume_Å3_per_atom": 15.05, "magnetic_order": "none", "formation_energy_with_spin_orbit_eV_per_atom": -0.809, "band_gap_with_spin_orbit_eV": 0.0, "states_at_fermi_level_with_spin_orbit_per_eV_per_atom": 0.47, "dimensions_of_bonding": 3, "is_polar": false, "nearest_neighbours_Å": {"Ir–Ir": 2.72, "Ta–Ir": 2.75, "Hf–Ir": 2.77}, "neighbours": {"Hf": "12 Ir (4 at 2.77 and 8 at 2.80 Å) [cuboctahedron]", "Ta": "12 Ir (8 at 2.75 and 4 at 2.77 Å) [cuboctahedron]", "Ir1": "8 Ir at 2.77 Å, 2 Hf at 2.77 Å and 2 Ta at 2.77 Å [cuboctahedron]", "Ir2": "8 Ir (2 at 2.72, 4 at 2.77 and 2 at 2.82 Å), 2 Ta at 2.75 Å and 2 Hf at 2.80 Å [cuboctahedron]"}, "shortest_distances_of_other_pairs_Å": {"Hf–Hf": 3.92, "Ta–Ta": 3.92, "Hf–Ta": 3.92}, "lowest_mixture_of_other_formulas": [{"formula": "HfTa2Ir9", "space_group": "P4/mmm", "share_of_atoms": 0.75, "formation_energy_eV_per_atom": -0.798, "structure_is_by_analogy": true}, {"formula": "HfIr3", "space_group": "Pm-3m", "share_of_atoms": 0.25, "formation_energy_eV_per_atom": -0.848, "structure_is_from": "the Materials Project"}], "energy_above_that_mixture_meV_per_atom": -5}, "structure": {"cell": {"a": 5.546, "c": 3.915}, "sites": [["Hf", "1a", 0, 0, 0], ["Ta", "1c", 0.5, 0.5, 0], ["Ir", "2f", 0, 0.5, 0], ["Ir", "4k", 0.2544, 0.2544, 0.5]], "relaxed_in": "r²SCAN", "before_relaxation": {"source": "a guess, made by putting other elements into another crystal's structure, and relaxing or resizing it with learned potentials", "space_group": "P4/mmm", "cell": {"a": 5.549, "c": 3.917}, "sites": [["Hf", "1a", 0, 0, 0], ["Ta", "1c", 0.5, 0.5, 0], ["Ir", "2f", 0, 0.5, 0], ["Ir", "4k", 0.2549, 0.2549, 0.5]]}}, "notes_on_the_results": {"notes": ["The relaxed crystal is itself among the listed phases, one built by analogy with a form of HfNbIr₆.", "No lower state came from starting with parallel spins."]}, "run_times": {"relaxation_and_ground_state": ["The learned potential PET-MAD, first guess at the structure, which DFT may not use (8 atoms): 15 s on 4 vCPUs (AMD EPYC).", "r²SCAN single point, 5 runs (8 atoms): from 9 s (300 k-points, light settings) to 18 s (784 k-points) on 4 vCPUs (AMD EPYC), summing to 66 s.", "r²SCAN relaxation (8 atoms, 300 k-points, 5 steps): 16 s on 4 vCPUs (AMD EPYC).", "r²SCAN single point with band energies (8 atoms, 350 k-points, bands at 194 k-points): 21 s on 4 vCPUs (AMD EPYC).", "r²SCAN single point with density of states (8 atoms, 250 k-points, 2,000-point k-mesh for the density of states): 24 s on 4 vCPUs (AMD EPYC).", "r²SCAN+SOC single point with density of states (8 atoms, 250 k-points, 2,000-point k-mesh for the density of states): 16 s on 16 vCPUs (AMD EPYC).", "Together these used 14 vCPU-minutes."]}}